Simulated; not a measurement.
{"material": "amorphous Zn₅₇Sn₄₃ oxide", "nominal_atomic_percent": {"O": 58.85, "Sn": 17.7, "Zn": 23.46}, "how_its_cells_were_made": "The learned potential PET-MAD-S 1.6 cooled 6 melts of about 102 atoms (starting temperature 2900 to 3500 K) at 64 to 78 K/ps, with its pressure corrected to DFT's, to 45% of their starting temperature, and then to 300 K in a few ps. VASP, in r²SCAN+rVV10 without spin, then relaxed each glass's atoms and volume at 0 K. Springs kept the hot anions from pairing. So fast a quench leaves more disorder than a real glass has, and the composition may really crystallise or unmix.", "cell": "Number 1 of 6. One cell's values scatter about the glass's.", "atoms_in_the_cell": {"O": 60, "Sn": 18, "Zn": 24}, "structure": {"method": "A learned potential's quench, last relaxed in r²SCAN+rVV10 by our DFT code.", "cubic_cell_side_angstrom": 10.734, "positions_angstrom": {"O": [[3.79, 7.99, 9.5], [0.88, 3.85, 8.92], [7.44, 10.19, 1.61], [1.88, 8.65, 0.82], [8.3, 5.36, 7.87], [0.68, 6.54, 10.65], [7.74, 7.96, 3.85], [10.56, 4.52, 6.37], [9.09, 1.61, 1.68], [0.94, 3.69, 1.41], [0.04, 9.05, 3.13], [7.81, 5.63, 5.44], [2.97, 8.82, 3.55], [3.7, 2.7, 8.8], [8.6, 10.54, 4.14], [1.02, 0.42, 1.46], [3.73, 2.79, 1.09], [8.67, 7.33, 9.81], [9.89, 4.37, 3.5], [2.42, 6.81, 5.17], [8.75, 4.24, 0.09], [9.56, 10.06, 6.8], [3.03, 0.9, 3.09], [1.7, 3.35, 4.44], [6.55, 0.84, 6.64], [9.95, 7.32, 4.95], [4.55, 9.3, 7.05], [2.57, 0.55, 7.77], [0.73, 1.8, 6.43], [6.34, 8.51, 9.37], [5.67, 10.16, 4.26], [5.71, 4.15, 5.37], [0.15, 1.4, 3.89], [9.37, 6.61, 1.87], [3.17, 0.17, 10.68], [3.83, 1.83, 5.48], [5.95, 3.48, 8.03], [7.22, 5.2, 2.52], [6.89, 7.71, 1.13], [7.42, 8.33, 6.84], [3.31, 5.17, 10.02], [5.16, 7.43, 4.17], [6.36, 2.09, 3.29], [6.39, 5.56, 10.02], [9.89, 9.32, 0.59], [1.44, 6.48, 2.68], [4.81, 9.4, 1.54], [0.38, 7.0, 7.39], [8.42, 2.69, 5.36], [3.98, 4.74, 3.33], [6.33, 2.2, 0.08], [0.05, 0.9, 8.94], [5.06, 0.3, 8.9], [3.06, 4.54, 6.88], [7.89, 10.47, 9.16], [1.26, 9.22, 8.84], [8.45, 2.83, 8.13], [4.02, 6.61, 1.41], [1.58, 10.03, 5.55], [5.45, 6.2, 7.44]], "Sn": [[10.38, 3.05, 5.07], [7.06, 6.82, 8.48], [8.76, 8.94, 5.34], [3.39, 6.76, 3.37], [0.25, 7.74, 1.57], [4.33, 4.69, 8.37], [6.31, 8.91, 2.83], [7.84, 5.91, 0.68], [6.41, 9.92, 7.78], [8.68, 6.07, 3.7], [3.37, 9.74, 8.76], [1.97, 1.22, 4.86], [9.98, 0.09, 2.59], [7.96, 9.14, 10.66], [4.49, 1.68, 10.34], [0.7, 10.52, 7.32], [7.36, 3.87, 6.6], [2.89, 9.99, 1.86]], "Zn": [[1.75, 2.36, 8.23], [4.24, 9.05, 5.18], [9.91, 4.07, 8.34], [1.19, 8.27, 4.66], [9.73, 3.41, 1.56], [4.0, 4.68, 1.18], [7.33, 1.1, 4.84], [2.62, 7.0, 10.61], [4.76, 1.67, 7.24], [9.58, 6.21, 6.57], [1.99, 2.12, 1.69], [5.08, 7.88, 0.22], [1.15, 4.67, 3.1], [1.31, 4.64, 10.52], [1.59, 5.74, 6.62], [0.61, 10.46, 10.4], [3.61, 3.89, 5.13], [0.05, 7.52, 9.12], [8.96, 1.04, 8.34], [7.29, 3.44, 9.67], [5.84, 6.22, 5.49], [7.17, 1.42, 1.63], [4.81, 1.15, 3.87], [5.97, 4.01, 3.42]]}}, "density": {"method": "The volume that VASP's r²SCAN+rVV10 gave after the learned potential's quench.", "known_error": "It was 4% from the measured density (root mean square) in 45 oxide glasses and dense films.", "g_per_cm3": 6.26}, "thermal_conductivity": {"method": "Calculated by the harmonic theory of Allen and Feldman, in r²SCAN+rVV10 without spin, by our plane-wave PAW DFT code. That relaxed the cell's atoms again at its volume, to 0.003 eV/Å, and found its force constants by perturbation theory, at 500 eV and Γ. They were interpolated to 4×4×4 wavevectors, with the long-ranged forces of the Born charges. A mode's diffusivity sums its couplings to the others by the heat flux, and we gave that sum's delta function a Gaussian's standard deviation of 0.98 meV, which is four spacings of the lower half of the modes. The modes have Bose–Einstein statistics, and the structure is frozen at every temperature. Anharmonicity, the long free paths of sound waves, any electrons' heat and a film's interfaces are left out.", "known_error": "It usually reads low, and it failed its check on films. For about 55 bulk oxide glasses at room temperature, it gave a median 0.8 of the measured value, and 0.65 to 1.1 for eight in ten. About a quarter of those were measured as diffusivities, which we multiplied by our own heat capacities. For 19 oxide and nitride films the median was 0.8 too, but that range was 0.5 to 1.6, and it predicted the changes between one laboratory's films no better than assuming none. In–Zn and In–Ga–Zn oxides read 0.45 to 0.75, and no oxide of Hf or Zr could be checked. Other temperatures are nearly unchecked, and the cold values can be much lower still, as Si₃N₄'s was at 100 K.", "at_300_k_w_per_m_k": 0.829, "along_x_y_and_z_at_300_k_w_per_m_k": [0.837, 0.78, 0.871], "by_temperature_w_per_m_k": {"100 K": 0.465, "150 K": 0.612, "200 K": 0.713, "250 K": 0.782, "300 K": 0.829, "400 K": 0.887, "500 K": 0.918, "600 K": 0.936}}, "dielectric_response": {"method": "Perturbation theory in r²SCAN+rVV10 by our DFT code, on a shifted 2×2×2 mesh, with the ions' part from the harmonic modes at Γ. One soft mode can dominate that part in a cell.", "known_error": "These weren't themselves checked against measurements. In 356 oxide cells both constants were a median 2% above those of a method in VASP, whose static constant erred by about 25% against measured oxides. That one was 1.6 to 1.8 times too high for five of nine films with much La or Zr, and only 0.4 to 0.6 of the four highest measured constants, those of Nb₂O₅, SrTa₂O₆, LaLuO₃ and a bismuth borate.", "electronic_dielectric_constant": 4.34, "static_dielectric_constant": 16.4, "mean_born_charges_e": {"O": -2.08, "Sn": 4.02, "Zn": 2.2}}, "run_times": ["r²SCAN+rVV10 relaxation, perturbation theory with a field and Allen–Feldman sums in our DFT code (102 atoms): 682 s on 16 vCPUs (AMD EPYC)."]}